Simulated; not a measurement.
{"step": "PH3* → PH2* + H*", "face": "Cu(111)", "about": "Part of a network of reactions for the thermal atomic layer deposition of Cu on itself. The slab was cut from the crystal at rev-vdW-DF2's lattice (a = 3.608 Å), and is 6.2 Å thick, with its lowest 50% of atoms held. In rev-vdW-DF2's tests of this slab with Cl, CO and an adatom, a finer k-mesh than the energies' moved an energy of adsorption by up to 0.02 eV (1.4%), a wider cell (where the site was the same) by 0.03 eV (2.2%), and more held layers by 0.04 eV (3.0%), where the percentages are of those energies' mean size.", "method": "Plane-wave PAW DFT in our DFT code. rev-vdW-DF2 made the structures and vibrations, from starts that learned potentials proposed, and r²SCAN+rVV10, optB88-vdW and RPBE are single points on those structures. optB88-vdW is close kin to rev-vdW-DF2, so their agreement shows little, and RPBE has no dispersion, so it binds large fragments too weakly. A star marks what is adsorbed. Each fragment is alone in its cell on a clean face, where a film that grows is crowded and rough. Energies are electronic, with no zero-point energy unless they say so. The slab is Cu64, with its lowest 32 atoms held, in a cell of 0.90 nm² by 22.5 Å, with a dipole correction. Its k-mesh is 2×2 shifted for structures and 4×4 shifted for energies, which are extrapolated from a Gaussian smearing of 0.2 eV. Each energy had a search for lower electronic states. rev-vdW-DF2's also tested for a magnet, and the other methods have spin only where it found one. Wavenumbers are with the slab held still, so by the reduced mass the stretch of a bond to one of its atoms is too low, by up to about half where that atom is much the lighter. Reactants and products are each at their lowest found, and apart, from runs that aren't among those timed here. Free molecules and solids were relaxed in rev-vdW-DF2 too, in cells and meshes of their own, and each method has one cutoff for them and the slab. Atoms count as bonded within 1.22 times the sum of their covalent radii plus 0.1 Å, and hollows of different stacking aren't told apart.", "search": "The learned potential PET-MAD began 18 scans and 40 guesses with the bonds half made, and refined the lowest, which it also tried at 24 other places. Another learned potential climbed from 32 copies of the lowest tops. DFT tried 1 of the lowest paths, and a lower one may exist. Moves between sites and conformers are taken to be faster than the step. One calculator jumped between all these structures, which is the likely cause of any warning on its trajectory's energy.", "known_errors": ["Against 15 barriers of small molecules on Ru, Rh, Ir and NiAl, derived from measurements (three are those of functionals that match molecular beams, one of them RPBE), the mean absolute error was 0.41 eV (46% of the mean size) in rev-vdW-DF2, 0.50 (55%) in r²SCAN+rVV10, 0.35 (39%) in optB88-vdW and 0.16 (18%) in RPBE. On average rev-vdW-DF2 put the 7 from the gas 0.56 eV (77%) too low, the 5 splittings on the surface 0.29 eV (31%) too low and the 3 recombinations 0.28 eV (22%) too high. In rev-vdW-DF2, 29 differences between them of over 0.2 eV (0.87 on average) were 58% off, and 86% had the right sign. So rev-vdW-DF2 missed our pass mark (0.2 eV and 25%, with differences under 50% off and 85% right in sign). RPBE met it. Trends between faces are barely tested. No measured case had a halogen, a precursor or a large ligand, or was on Mo or a silicide.", "A random 162 steps were searched again on PET-MAD alone, about three times as hard and from another seed. In rev-vdW-DF2 its top was over 0.1 eV lower (about 14% of a typical barrier) in 24, and that much higher in 11. Only 10 of the lower ones were converged saddles that lead to the products, and those were at most 0.5 eV lower.", "As a test of the program alone, VASP made r²SCAN+rVV10 single points on the same structures for 1099 steps of smaller fragments without spin. Its barriers differed from our DFT code's by a mean 0.004 eV (0.6% of their mean size), and by at most 0.03."], "outcome": "The top is a saddle that was converged on DFT's forces, with a negative curvature along its mode. DFT relaxations from its two sides gave the structures before and after it. Those could stop at 0.05 eV/Å, so either may be a shelf and no true minimum.", "top_above_the_reactants_eV": {"rev-vdW-DF2": 0.61, "r²SCAN+rVV10": 0.5, "optB88-vdW": 0.71, "RPBE": 0.75, "range": "0.25 eV, 39% of their mean size (0.21 eV without RPBE)"}, "top_above_the_free_molecule_eV": {"rev-vdW-DF2": -0.17, "r²SCAN+rVV10": -0.5, "optB88-vdW": -0.07, "RPBE": 0.49, "range": "0.99 eV, 322% of their mean size (0.43 eV without RPBE)", "signs": "differ, but only by RPBE's"}, "reaction_energy_eV": {"rev-vdW-DF2": -0.14, "r²SCAN+rVV10": -0.36, "optB88-vdW": -0.06, "RPBE": -0.03, "range": "0.33 eV, 224% of their mean size (0.30 eV without RPBE)", "signs": "too near zero to tell"}, "rates": {"about": "By transition-state theory, at kT/h over the highest in free energy of the top and the two sides, with no tunnelling, diffusion or count of equivalent paths. Where two fragments meet, a constant is per site, and is to be multiplied by both coverages. The adsorbate's atoms vibrate harmonically on a rigid slab, with imaginary modes and those under 50 cm⁻¹ raised to that, which understates the entropy of what is loosely bound.", "°C": [200, 300, 400], "forward": {"rev-vdW-DF2_zero_point_change_to_the_top_eV": -0.12, "rev-vdW-DF2_prefactor_over_the_top_at_300_°C_per_s": "1.4e+12", "log10_rate_constant_per_s": {"rev-vdW-DF2": [6.9, 7.9, 8.5], "r²SCAN+rVV10": [8.1, 8.9, 9.4], "optB88-vdW": [5.8, 7.0, 7.8], "RPBE": [5.4, 6.6, 7.5], "range": [2.7, 2.3, 1.9], "range_without_RPBE": [2.3, 1.9, 1.6]}}, "backward": {"rev-vdW-DF2_zero_point_change_to_the_top_eV": -0.05, "rev-vdW-DF2_prefactor_over_the_top_at_300_°C_per_s": "2.1e+13", "log10_rate_constant_per_s": {"rev-vdW-DF2": [5.7, 7.1, 8.1], "r²SCAN+rVV10": [4.6, 6.2, 7.3], "optB88-vdW": [5.5, 6.9, 7.9], "RPBE": [5.4, 6.9, 7.9], "range": [1.1, 0.9, 0.8], "range_without_RPBE": [1.1, 0.9, 0.8]}}, "from_the_gas": {"about": "Of an ideal gas that is trapped at every collision, and then either leaves or takes this step, on 15 sites a nm².", "collisions_per_site_and_s_at_10_Pa": [14000.0, 13000.0, 12000.0], "log10_chance_per_collision": {"rev-vdW-DF2": [-0.6, -0.9, -1.0], "r²SCAN+rVV10": [0.0, 0.0, 0.0], "optB88-vdW": [-1.7, -1.7, -1.8], "RPBE": [-7.6, -6.7, -6.0], "range": [7.6, 6.7, 6.0], "range_without_RPBE": [1.7, 1.7, 1.8]}}}, "in_rev-vdW-DF2": {"apart": {"PH3*": "P to 1 Cu", "H*": "H to 3 Cu", "PH2*": "P to 2 Cu"}, "along_the_path": {"before": {"eV_against_the_top_on_the_structures_mesh": -0.64, "parting_P1–H4_Å": 1.43, "bonded": "P to 1 Cu"}, "top": {"eV_against_the_top_on_the_structures_mesh": 0.0, "parting_P1–H4_Å": 2.04, "bonded": "P to 2 Cu; H to 1 Cu"}, "after": {"eV_against_the_top_on_the_structures_mesh": -0.65, "parting_P1–H4_Å": 3.2, "bonded": "P to 3 Cu; H to 3 Cu"}}, "at_the_top": {"bonds_to_the_slab_Å": {"P1–Cu(s)": [2.26, 2.28], "H4–Cu(s)": [1.56]}, "own_bonds_Å": {"P1–H2": 1.42, "P1–H3": 1.43}, "bader_charge_e": -0.13, "bader_charges_e": {"P1": 0.87, "H2": -0.43, "H3": -0.43, "H4": -0.13}, "work_function_eV": {"clean": 5.02, "with_it": 4.53}, "d_band_centre_of_the_bonded_atoms_when_clean_eV": -2.44, "largest_move_of_a_slab_atom_Å": 0.11, "wavenumbers_cm-1": "857i 63 154 169 248 377 489 534 1054 1574 2295 2311", "structure_Å": "P1 0.00 0.00 1.92; H2 0.81 0.76 2.81; H3 -1.07 -0.29 2.81; H4 -0.87 1.78 1.43; Cu(s) 0.66 -1.18 0.11; Cu(s) -0.65 1.11 0.04"}}, "notes": ["No barrier was sought between the gas and its adsorbed state."], "run_times": ["a search for a fragment's poses with the learned potential PET-MAD (68 atoms): 76 s on 16 vCPUs (AMD EPYC).", "a search for a step's saddles with the learned potential PET-MAD (68 atoms): 1,590 s on 16 vCPUs (AMD EPYC).", "rev-vdW-DF2 search for a saddle and its ends in our DFT code, with the learned potential PET-MAD choosing the steps (68 atoms): 593 s on 16 vCPUs (Intel Xeon).", "rev-vdW-DF2 relaxation of a slab in our DFT code (64 atoms): 33 s on 16 vCPUs (AMD EPYC).", "rev-vdW-DF2 single point on a slab in our DFT code, with a search for lower electronic states, 3 runs (64 to 68 atoms): 61 to 383 s each on 16 vCPUs (AMD EPYC, Intel Xeon).", "r²SCAN+rVV10 single point on a slab in our DFT code, with a search for lower electronic states, 2 runs (64 to 68 atoms): 156 to 169 s each on 16 vCPUs (AMD EPYC).", "optB88-vdW single point on a slab in our DFT code, with a search for lower electronic states, 2 runs (64 to 68 atoms): 51 to 150 s each on 16 vCPUs (AMD EPYC, Intel Xeon).", "RPBE single point on a slab in our DFT code, with a search for lower electronic states, 2 runs (64 to 68 atoms): 42 to 48 s each on 16 vCPUs (AMD EPYC).", "searches for saddles and their ends with a learned potential, and not DFT (68 atoms): 17 s on one shared H100.", "rev-vdW-DF2 force constants of an adsorbate by finite differences in our DFT code (68 atoms): 576 s on 16 vCPUs (Intel Xeon)."]}